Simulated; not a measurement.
{"formula": "K2Cd(N3)4", "space_group": "C2/m", "property": "dielectric response", "method": {"name": "r²SCAN perturbation theory, at 0 K", "program": "dft", "known_error": "In our tests against measurements, in r²SCAN, electronic permittivities of main-group and closed-shell compounds were typically 4% too high (65 crystals), and static ones under 20 were 4% off (85, mostly measured at room temperature)."}, "notes": ["The indices and the reflectance, at normal incidence, hold well below the gap and above the vibrations, and the polarisability is by Clausius and Mossotti's relation. A single permittivity is a mean over directions, and the single index and the reflectance follow from the mean electronic permittivity. The principal indices are listed lowest first, and the birefringence is their spread.", "Tensors have x along a and y in the plane of a and b, and a Born tensor is that of the atom at its site's listed position, with a row for each direction of the field. An element's sites are numbered in the structure's order.", "The listed frequencies are harmonic, at Γ and transverse, with each degenerate set given once. Stability away from Γ wasn't calculated.", "The remaining notes are on the crystal's structure and ground state.", "r²SCAN makes azides too stable beside N₂. So an azide can seem stable though the real one would release energy by giving off N₂.", "The gap in r²SCAN is typically 20 to 30% too narrow, by our tests."], "values": {"static_permittivity": 6.24, "electronic_permittivity": 2.65, "ionic_permittivity": 3.59, "refractive_index": 1.63, "principal_refractive_indices": [1.464, 1.473, 1.91], "birefringence": 0.446, "reflectance_below_the_gap": 0.057, "electronic_polarisability_Å3_per_formula_unit": 20.3, "static_permittivity_tensor": [[8.5, 0, 0.92], [0, 4.6, 0], [0.92, 0, 5.63]], "electronic_permittivity_tensor": [[3.15, 0, 0.71], [0, 2.17, 0], [0.71, 0, 2.64]], "born_charges_e": [{"site": "K", "mean": 1.32, "tensor": [[1.42, 0, 0.31], [0, 1.14, 0], [0.2, 0, 1.4]]}, {"site": "Cd", "mean": 2.56, "tensor": [[2.68, 0, 0.52], [0, 2.51, 0], [0.39, 0, 2.5]]}, {"site": "N1", "mean": -1.25, "tensor": [[-1.66, 0, -0.75], [0, -0.52, 0], [-1.08, 0, -1.57]]}, {"site": "N2", "mean": 1.02, "tensor": [[1.86, 0, 1.39], [0, -0.05, 0], [2.05, 0, 1.25]]}, {"site": "N3", "mean": -1.05, "tensor": [[-1.41, 0, -0.87], [0, -0.41, 0], [-1.11, 0, -1.33]]}, {"site": "N4", "mean": -1.05, "tensor": [[-2.01, 0, -0.98], [0, -0.34, 0], [-0.8, 0, -0.79]]}, {"site": "N5", "mean": 1.13, "tensor": [[2.81, 0, 1.55], [0, -0.18, 0], [1.22, 0, 0.74]]}, {"site": "N6", "mean": -1.4, "tensor": [[-2.34, 0, -0.91], [0, -0.9, 0], [-0.69, 0, -0.95]]}], "infrared_active_frequencies_cm-1": [52, 84, 90, 97, 111, 122, 133, 158, 167, 178, 192, 246, 276, 627, 638, 664, 666, 1370, 1374, 2152, 2179], "permittivity_that_each_adds": [0.01, 0.94, 0.13, 0.13, 0.28, 0.21, 0.14, 0.37, 0.1, 0.84, 0.2, 0.09, 0.05, 0.01, 0.0, 0.0, 0.0, 0.0, 0.0, 0.01, 0.08], "other_optical_frequencies_cm-1": [64, 66, 85, 100, 104, 119, 130, 165, 170, 170, 200, 209, 277, 632, 637, 666, 669, 1369, 1378, 2107, 2205], "highest_polar_longitudinal_frequency_cm-1": 2258}, "structure": {"cell": {"a": 14.357, "b": 3.804, "c": 8.775, "beta": 93.16}, "sites": [["K", "4i", 0.346, 0, 0.3263], ["Cd", "2a", 0, 0, 0], ["N", "4i", 0.0022, 0, 0.7345], ["N", "4i", 0.0676, 0, 0.3447], ["N", "4i", 0.1347, 0, 0.4255], ["N", "4i", 0.2541, 0, 0.851], ["N", "4i", 0.3256, 0, 0.9178], ["N", "4i", 0.3987, 0, 0.9894]], "relaxed_in": "r²SCAN", "starting_structure": "a calculated one from the Materials Project"}, "ground_state": {"method": "r²SCAN", "program": "dft", "energy_above_hull_meV_per_atom": 208, "magnetic_order": "none"}, "notes_on_the_results": {"notes": ["Of the 3.59 that the ions add to the mean permittivity, 0.94 comes from the vibration at 84 cm⁻¹ (kinetic energy 63% N, 20% Cd and 18% K), 0.84 from that at 178 cm⁻¹ (66% N, 17% K and 17% Cd) and 0.37 from that at 158 cm⁻¹ (60% N and 37% K). The polar vibrations' mean frequency, weighted by what each adds and taken over inverse squares, is 117 cm⁻¹.", "The lowest optical vibration's kinetic energy is 52% N, 32% Cd and 17% K, and the highest one's 100% N.", "The structure's symmetry forbids piezoelectricity."]}, "run_times": {"this_property": ["r²SCAN DFPT Γ-point phonons, permittivity and Born charges with their ground state (15 atoms, 40 k-points, further k-points of its own for the field's response): 23 s on 16 vCPUs (AMD EPYC)."]}}